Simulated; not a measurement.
{"formula": "Fe3Pt13", "space_group": "Amm2", "property": "electric field gradients and quadrupole couplings", "method": {"name": "r²SCAN", "program": "dft", "known_error": "These runs use the DFT code's usual PAW data, as the ground state did."}, "notes": ["The gradients are for atoms at rest. Vzz is the tensor's principal value of largest size. A site's number counts its element's sites in the structure's order.", "Spin–orbit coupling is left out, which can move the gradients at and beside Pt. In our tests it moved some heavy elements' by next to nothing, and Bi's in Bi₂Se₃ by over half.", "The gradients are those of the magnetic state, whose order, uneven filling of the orbitals or slight distortion can give a site a gradient or an asymmetry that the structure's symmetry forbids. Where it makes a site's atoms differ, the largest is given.", "The remaining notes are on the crystal's structure and ground state.", "r²SCAN puts the magnetic metals Cr, Fe and Co too low in energy beside many of their compounds, so one that has been made can seem unstable, most of all where that element is among its competing phases.", "r²SCAN can give a metal moments that are too large, or that the real one lacks, and can choose the wrong order."], "caution": "Some of these results are doubtful; see the notes after them.", "structure": {"cell": {"a": 5.512, "b": 9.117, "c": 9.503}, "sites": [["Fe", "2a", 0, 0, 0], ["Fe", "4c", 0.2467, 0, 0.2535], ["Pt", "2a", 0, 0, 0.4978], ["Pt", "2b", 0.5, 0, 0.014], ["Pt", "2b", 0.5, 0, 0.4958], ["Pt", "4c", 0.249, 0, 0.757], ["Pt", "4d", 0, 0.2441, 0.3355], ["Pt", "4e", 0.5, 0.2428, 0.3344], ["Pt", "8f", 0.2467, 0.2399, 0.0859]], "relaxed_in": "r²SCAN", "starting_structure": "a calculated one from the Alexandria database"}, "values": {"sites": {"Fe1": {"Vzz_1e21_V_per_m2": -1.43, "asymmetry": 0.45}, "Fe2": {"Vzz_1e21_V_per_m2": -0.73, "asymmetry": 0.54}, "Pt1": {"Vzz_1e21_V_per_m2": -3.34, "asymmetry": 0.78, "Vzz_axis": "along a (towards a neighbouring Pt)"}, "Pt2": {"Vzz_1e21_V_per_m2": 5.21, "asymmetry": 0.31, "Vzz_axis": "along a (towards a neighbouring Fe)"}, "Pt3": {"Vzz_1e21_V_per_m2": 2.1, "asymmetry": 0.73, "Vzz_axis": "along c"}, "Pt4": {"Vzz_1e21_V_per_m2": 4.56, "asymmetry": 0.72, "Vzz_axis": "along its bonds to Fe and Pt"}, "Pt5": {"Vzz_1e21_V_per_m2": 3.7, "asymmetry": 0.4, "Vzz_axis": "towards a neighbouring Fe"}, "Pt6": {"Vzz_1e21_V_per_m2": 3.29, "asymmetry": 0.77, "Vzz_axis": "towards a neighbouring Pt"}, "Pt7": {"Vzz_1e21_V_per_m2": 3.78, "asymmetry": 0.4, "Vzz_axis": "at 58° to its shortest bond (to Pt)"}}}, "ground_state": {"method": "r²SCAN", "program": "dft", "energy_above_hull_meV_per_atom": 96, "magnetic_order": "ferromagnetic"}, "notes_on_the_results": {"notes": ["At Pt3, a coarser mesh of k-points changes the gradient by 5%.", "By Löwdin's projections in the DFT code, Pt2's d orbitals hold 9.02 electrons, and dxy + dx²−y² − (dxz + dyz)/2 − dz² is +0.02, with z along the axis of Vzz; Pt4's d orbitals hold 9.04 electrons, and dxy + dx²−y² − (dxz + dyz)/2 − dz² is −0.02, with z along the axis of Vzz; Pt7's d orbitals hold 8.97 electrons, and dxy + dx²−y² − (dxz + dyz)/2 − dz² is −0.05, with z along the axis of Vzz. These counts move charge from anions to cations, so they compare only between sites with like neighbours, and to about 0.03 electron. A positive imbalance makes Vzz more positive, but uneven p orbitals, which aren't counted, often outweigh it.", "The gradient at Pt1, Pt2, Pt3, Pt4, Pt5, Pt6 and Pt7 is what is left of large parts that cancel.", "At Fe1 and Fe2, a coarser mesh of k-points may change the gradient by up to a quarter, or by 0.04 × 10²¹ V/m² where it is small.", "We haven't compared a gradient at Pt1, Pt2, Pt3, Pt4, Pt5, Pt6 and Pt7 with measurement, so the known error doesn't cover it."]}, "run_times": {"this_property": ["r²SCAN single point with electric field gradients (16 atoms, 800 k-points, spin-polarised): 6.3 min on 16 vCPUs (Intel Xeon).", "r²SCAN single point with electric field gradients on a coarser k-mesh as a check (16 atoms, 360 k-points, spin-polarised): 2.3 min on 16 vCPUs (Intel Xeon).", "r²SCAN single point (16 atoms, 360 k-points, spin-polarised): 2.5 min on 16 vCPUs (AMD EPYC).", "Together these used 3.0 vCPU-hours."]}}